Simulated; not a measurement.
{"formula": "NaPtVO5", "space_group": "C2/c", "property": "band gap", "method": {"name": "HSE06, without phonons or spin–orbit coupling", "program": "dft", "known_error": "We have no test on such crystals, and in our tests on nine compounds of Pd, Pt or Ir without moments, none an oxide, fluoride or chloride, HSE06 missed the measured gap by 0.3 eV on average, either way."}, "notes": ["HSE06's band edges were sought on its k-mesh, at points where the ground state's bands lie at or near their edges, and where its own levels pointed to a narrower gap. So a place that symmetry doesn't fix is usually taken from those bands, and is only rough.", "HSE06 with spin–orbit coupling isn't set up here for magnets.", "Spin–orbit coupling, which is left out, may change this gap.", "Coordinates of k are in the reciprocal axes of the conventional cell.", "The remaining notes are on the crystal's structure and ground state.", "Without a U, r²SCAN can turn an insulating oxide or halide with moments into a metal.", "r²SCAN can give a metal moments that are too large, or that the real one lacks, and can choose the wrong order."], "caution": "Some of these results are doubtful; see the notes after them.", "structure": {"cell": {"a": 6.644, "b": 8.985, "c": 7.173, "beta": 113.6}, "sites": [["Na", "4e", 0, 0.3376, 0.25], ["Pt", "4a", 0, 0, 0], ["V", "4e", 0, 0.6853, 0.25], ["O", "4e", 0, 0.0902, 0.25], ["O", "8f", 0.1114, 0.1998, 0.6251], ["O", "8f", 0.1911, 0.4308, 0.9237]], "relaxed_in": "r²SCAN", "starting_structure": "a calculated one from the Alexandria database"}, "values": {"band_gap_eV": 0.29, "gap_type": "indirect", "valence_top_at": "near k = (0.71, 0, 0)", "conduction_bottom_at": "Γ", "least_direct_gap_eV": 0.36, "least_direct_gap_at": "Γ", "band_gap_with_spin_orbit_eV": null}, "ground_state": {"method": "r²SCAN", "program": "dft", "energy_above_hull_meV_per_atom": 67, "band_gap_eV": 0.0, "band_gap_with_spin_orbit_eV": 0.0, "magnetic_order": "ferromagnetic", "kind_of_order_is_decided_in_this_method": false}, "notes_on_the_results": {"notes": ["HSE06 loses the moments that r²SCAN has, so its result is for a state without any.", "The remaining notes are on the crystal's structure and ground state.", "The magnetic order is undecided, since a rougher run with opposed spins, which are slight within the atomic spheres, ended near or below parallel spins and wasn't followed up."]}, "run_times": {"this_property": ["HSE06 single point with band energies, 2 runs (16 atoms, 84 k-points, spin-polarised): 44 s (bands at 5 k-points) and 79 s (bands at 8 k-points) on 16 vCPUs.", "PBEsol+U single point (16 atoms, 18 k-points, spin-polarised): 7 s on 4 vCPUs (Intel Xeon).", "HSE06 single point (16 atoms, 84 k-points, spin-polarised): 58 s on 16 vCPUs (Intel Xeon).", "Together these used 49 vCPU-minutes."]}}